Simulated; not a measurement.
{"step": "Ir(MeCp)(cod)* → Ir(cod)* + (MeCp)*", "abbreviations": {"MeCp": "methylcyclopentadienyl, C6H7", "cod": "1,5-cyclooctadiene, C8H12"}, "face": "Ir(211)", "about": "Part of a network of reactions for the thermal atomic layer deposition of Ir on itself. The slab was cut from the crystal at rev-vdW-DF2's lattice (a = 3.859 Å), and is 8.5 Å thick, with its lowest 50% of atoms held. It has (111) terraces three atoms wide, between (100) steps. In rev-vdW-DF2's tests of this slab with Cl, CO and an adatom, a finer k-mesh than the energies' moved an energy of adsorption by up to 0.008 eV (0.4%), a wider cell (where the site was the same) by 0.009 eV (0.5%), and more held layers by 0.02 eV (1.2%), where the percentages are of those energies' mean size.", "method": "Plane-wave PAW DFT in our DFT code. rev-vdW-DF2 made the structures and vibrations, from starts that learned potentials proposed, and r²SCAN+rVV10, optB88-vdW and RPBE are single points on those structures. optB88-vdW is close kin to rev-vdW-DF2, so their agreement shows little, and RPBE has no dispersion, so it binds large fragments too weakly. A star marks what is adsorbed. Each fragment is alone in its cell on a clean face, where a film that grows is crowded and rough. Energies are electronic, with no zero-point energy unless they say so. The slab is Ir120, with its lowest 60 atoms held, in a cell of 1.82 nm² by 27.5 Å, with a dipole correction. Its k-mesh is 2×2 shifted for structures and 2×2 shifted for energies, which are extrapolated from a Gaussian smearing of 0.2 eV. Each energy had a search for lower electronic states. rev-vdW-DF2's also tested for a magnet, and the other methods have spin only where it found one. Wavenumbers are with the slab held still, so by the reduced mass the stretch of a bond to one of its atoms is too low, by up to about half where that atom is much the lighter. Reactants and products are each at their lowest found, and apart, from runs that aren't among those timed here. For a metal complex that any cycle doses, a whole silane, H2, O2, O3 and N2O, that is only among the forms in which it lands from the gas. Free molecules and solids were relaxed in rev-vdW-DF2 too, in cells and meshes of their own, and each method has one cutoff for them and the slab. Atoms count as bonded within 1.22 times the sum of their covalent radii plus 0.1 Å, and hollows of different stacking aren't told apart.", "search": "The learned potential PET-MAD began 32 scans, and refined the lowest, which it also tried at 24 other places. Another learned potential climbed from 32 copies of the lowest tops. DFT tried 2 of the lowest paths, and a lower one may exist. Moves between sites and conformers are taken to be faster than the step. One calculator jumped between all these structures, which is the likely cause of any warning on its trajectory's energy.", "known_errors": ["Against 15 barriers of small molecules on Ru, Rh, Ir and NiAl, derived from measurements (three are those of functionals that match molecular beams, one of them RPBE), the mean absolute error was 0.41 eV (46% of the mean size) in rev-vdW-DF2, 0.50 (55%) in r²SCAN+rVV10, 0.35 (39%) in optB88-vdW and 0.16 (18%) in RPBE. On average rev-vdW-DF2 put the 7 from the gas 0.56 eV (77%) too low, the 5 splittings on the surface 0.29 eV (31%) too low and the 3 recombinations 0.28 eV (22%) too high. In rev-vdW-DF2, 29 differences between them of over 0.2 eV (0.87 on average) were 58% off, and 86% had the right sign. So rev-vdW-DF2 missed our pass mark (0.2 eV and 25%, with differences under 50% off and 85% right in sign). RPBE met it. Trends between faces are barely tested. No measured case had a halogen, a precursor or a large ligand, or was on Mo or a silicide.", "In all 26 whole reactions that were checked against tabulated enthalpies (of metal halides, carbonyls and RuO₄), all four methods put the way from the gaseous precursor to the film too far uphill, by a mean 1.6 to 1.9 eV a molecule (47% to 57% of the mean size). Their spread doesn't show this error, and how it's shared among the steps is unknown.", "A random 162 steps were searched again on PET-MAD alone, about three times as hard and from another seed. In rev-vdW-DF2 its top was over 0.1 eV lower (about 14% of a typical barrier) in 24, and that much higher in 11. Only 10 of the lower ones were converged saddles that lead to the products, and those were at most 0.5 eV lower.", "As a test of the program alone, VASP made r²SCAN+rVV10 single points on the same structures for 1099 steps of smaller fragments without spin. Its barriers differed from our DFT code's by a mean 0.004 eV (0.6% of their mean size), and by at most 0.03."], "outcome": "The top is a saddle that was converged on DFT's forces, with a negative curvature along its mode. DFT relaxations from its two sides gave the structures before and after it. Those could stop at 0.05 eV/Å, so either may be a shelf and no true minimum.", "top_above_the_reactants_eV": {"rev-vdW-DF2": 0.29, "r²SCAN+rVV10": 0.26, "optB88-vdW": 0.37, "RPBE": 0.3, "range": "0.11 eV, 36% of their mean size (0.11 eV without RPBE)"}, "top_above_the_free_molecule_eV": {"rev-vdW-DF2": -4.08, "r²SCAN+rVV10": -4.81, "optB88-vdW": -3.88, "RPBE": -0.83, "range": "3.98 eV, 117% of their mean size (0.93 eV without RPBE)", "signs": "agree"}, "reaction_energy_eV": {"rev-vdW-DF2": -1.59, "r²SCAN+rVV10": -1.69, "optB88-vdW": -1.6, "RPBE": -2.12, "range": "0.53 eV, 30% of their mean size (0.10 eV without RPBE)", "signs": "agree"}, "rates": {"about": "By transition-state theory, at kT/h over the highest in free energy of the top and the two sides, with no tunnelling, diffusion or count of equivalent paths. Where two fragments meet, a constant is per site, and is to be multiplied by both coverages. The adsorbate's atoms vibrate harmonically on a rigid slab, with imaginary modes and those under 50 cm⁻¹ raised to that, which understates the entropy of what is loosely bound.", "°C": [200, 300, 400], "forward": {"rev-vdW-DF2_zero_point_change_to_the_top_eV": -0.05, "rev-vdW-DF2_prefactor_over_the_top_at_300_°C_per_s": "5.8e+12", "log10_rate_constant_per_s": {"rev-vdW-DF2": [10.1, 10.6, 11.0], "r²SCAN+rVV10": [10.5, 10.9, 11.2], "optB88-vdW": [9.3, 9.9, 10.4], "RPBE": [10.1, 10.6, 10.9], "range": [1.2, 1.0, 0.8], "range_without_RPBE": [1.2, 1.0, 0.8]}}, "backward": {"rev-vdW-DF2_zero_point_change_to_the_top_eV": -0.11, "rev-vdW-DF2_prefactor_over_the_top_at_300_°C_per_s": "3.1e+11", "log10_rate_constant_per_s": {"rev-vdW-DF2": [-7.4, -4.1, -1.8], "r²SCAN+rVV10": [-8.0, -4.6, -2.2], "optB88-vdW": [-8.3, -4.8, -2.4], "RPBE": [-13.0, -8.8, -5.7], "range": [5.6, 4.7, 3.9], "range_without_RPBE": [0.9, 0.7, 0.6]}}, "from_the_gas": {"about": "Of an ideal gas that is trapped at every collision, and then either leaves or takes this step, on 15 sites a nm².", "collisions_per_site_and_s_at_10_Pa": [4100.0, 3800.0, 3500.0], "log10_chance_per_collision": {"rev-vdW-DF2": [0.0, 0.0, 0.0], "r²SCAN+rVV10": [0.0, 0.0, 0.0], "optB88-vdW": [0.0, 0.0, 0.0], "RPBE": [0.0, 0.0, -0.4], "range": [0.0, 0.0, 0.4], "range_without_RPBE": [0.0, 0.0, 0.0]}}}, "in_rev-vdW-DF2": {"apart": {"Ir(MeCp)(cod)*": "Ir to 4 Ir; C to 1 Ir (×6)", "Ir(cod)*": "Ir to 5 Ir", "(MeCp)*": "C to 1 Ir (×5)"}, "along_the_path": {"before": {"eV_against_the_top_on_the_structures_mesh": -0.03, "parting_Ir1–C7_Å": 2.34, "bonded": "Ir to 5 Ir; C to 1 Ir (×6)"}, "top": {"eV_against_the_top_on_the_structures_mesh": 0.0, "parting_Ir1–C7_Å": 2.56, "bonded": "Ir to 5 Ir; C to 1 Ir (×6)"}, "after": {"eV_against_the_top_on_the_structures_mesh": -1.25, "parting_Ir1–C7_Å": 4.11, "bonded": "Ir to 5 Ir; C to 1 Ir (×7)"}}, "at_the_top": {"bonds_to_the_slab_Å": {"Ir1–Ir(s)": [2.65, 2.69, 2.78, 2.78, 2.81], "C6–Ir(s)": [2.15], "C9–Ir(s)": [2.13], "C11–Ir(s)": [2.14], "C13–Ir(s)": [2.23], "C17–Ir(s)": [2.25], "C25–Ir(s)": [2.14]}, "own_bonds_Å": {"C2–C6": 1.5, "C6–C7": 1.51, "C7–C9": 1.5, "C9–C11": 1.52, "C6–C13": 1.45, "C11–C13": 1.48, "Ir1–C15": 2.13, "Ir1–C17": 2.28, "C15–C17": 1.46, "C17–H18": 1.17, "C17–C19": 1.53, "C19–C22": 1.55, "C22–C25": 1.52, "Ir1–C27": 2.17, "C25–C27": 1.5, "C27–C29": 1.55, "C15–C32": 1.51, "C29–C32": 1.55}, "bader_charge_e": -0.18, "bader_charges_e": {"Ir1": 0.28, "C2": 0.01, "C6": -0.07, "C7": -0.12, "C9": -0.09, "C11": -0.1, "C13": -0.11, "C15": -0.07, "C17": -0.21, "C19": 0.04, "C22": 0.04, "C25": -0.1, "C27": -0.09, "C29": 0.03, "C32": 0.04}, "work_function_eV": {"clean": 5.53, "with_it": 4.39}, "d_band_centre_of_the_bonded_atoms_when_clean_eV": -2.08, "largest_move_of_a_slab_atom_Å": 0.13, "wavenumbers_cm-1": "69i 65 79 95 100 110 134 149 161 190 218 223 236 251 273 289 317 342 353 373 401 449 452 466 506 517 549 575 602 664 680 712 727 757 782 795 803 815 836 841 850 865 895 910 916 939 961 965 969 979 983 985 998 1004 1046 1070 1094 1114 1126 1137 1179 1184 1185 1191 1205 1207 1231 1243 1253 1270 1291 1295 1303 1325 1334 1337 1347 1389 1420 1422 1431 1437 1457 2194 2723 2890 2904 2904 2910 2930 2944 2956 2970 2977 2985 2986 3000 3003 3012 3026 3052 3080", "structure_Å": "Ir1 0.00 0.00 0.97; C2 3.84 1.18 2.70; H3 3.35 2.03 2.17; H4 3.38 1.15 3.71; H5 4.91 1.42 2.82; C6 3.65 -0.12 1.98; C7 2.28 -0.75 1.86; H8 1.76 -0.66 2.81; C9 2.56 -2.17 1.44; H10 1.81 -2.92 1.69; C11 3.99 -2.50 1.82; H12 4.15 -3.33 2.52; C13 4.63 -1.19 2.08; H14 5.57 -1.09 2.61; C15 -0.17 1.38 2.58; H16 0.35 2.31 2.32; C17 -1.54 1.23 2.12; H18 -1.87 2.22 1.61; C19 -2.64 0.65 3.01; H20 -2.36 0.87 4.06; H21 -3.55 1.24 2.82; C22 -3.00 -0.85 2.89; H23 -3.94 -0.97 2.32; H24 -3.22 -1.23 3.90; C25 -1.92 -1.72 2.26; H26 -2.13 -2.79 2.47; C27 -0.51 -1.35 2.59; H28 0.14 -2.21 2.42; C29 -0.22 -0.72 3.98; H30 0.59 -1.29 4.46; H31 -1.10 -0.86 4.63; C32 0.17 0.78 3.93; H33 -0.34 1.35 4.74; H34 1.24 0.91 4.11; Ir(s) -0.21 1.52 -1.38; Ir(s) 0.32 -1.21 -1.36; Ir(s) 2.17 0.61 -0.64; Ir(s) -2.40 1.05 0.05; Ir(s) -1.92 -1.68 0.12; Ir(s) 4.62 -0.24 0.06; Ir(s) 2.76 -2.10 -0.68; Ir(s) 5.13 -3.00 0.07"}}, "notes": ["Whatever has over nine atoms other than H is in a wider cell than the rest. Each energy is taken against its own cell's clean slab."], "doubts": ["Some of these results are doubtful; see the notes after them."], "notes_on_the_results": {"doubts": ["Ir(MeCp)(cod)* has a ring that lies on the slab, and holds its Ir by only one carbon, so it's well on the way to splitting."]}, "run_times": ["a search for a fragment's poses with the learned potential PET-MAD (154 atoms): 2,899 s on 16 vCPUs (Intel Xeon).", "a search for a step's saddles with the learned potential PET-MAD (154 atoms): 1,415 s on 16 vCPUs (AMD EPYC).", "rev-vdW-DF2 search for a saddle and its ends in our DFT code, with the learned potential PET-MAD choosing the steps (154 atoms): 6,961 s on 16 vCPUs (Intel Xeon).", "rev-vdW-DF2 relaxation of a slab in our DFT code (120 atoms): 117 s on 16 vCPUs (AMD EPYC).", "rev-vdW-DF2 single point on a slab in our DFT code, with a search for lower electronic states, 3 runs (120 to 154 atoms): 104 to 699 s each on 16 vCPUs (AMD EPYC).", "r²SCAN+rVV10 single point on a slab in our DFT code, with a search for lower electronic states, 2 runs (120 to 154 atoms): 311 to 640 s each on 16 vCPUs (AMD EPYC, Intel Xeon).", "optB88-vdW single point on a slab in our DFT code, with a search for lower electronic states, 2 runs (120 to 154 atoms): 120 to 139 s each on 16 vCPUs (AMD EPYC).", "RPBE single point on a slab in our DFT code, with a search for lower electronic states, 2 runs (120 to 154 atoms): 76 to 201 s each on 16 vCPUs (AMD EPYC, Intel Xeon).", "searches for saddles and their ends with a learned potential, and not DFT (154 atoms): 38 s on one shared H100.", "rev-vdW-DF2 force constants of an adsorbate by finite differences in our DFT code, 6 runs (154 atoms): 1,552 to 4,832 s each on 16 vCPUs (AMD EPYC, Intel Xeon)."]}